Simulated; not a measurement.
{"formula": "AgNiGaF6", "space_group": "P-31c", "property": "Raman spectrum", "method": {"name": "harmonic modes at Γ, from force constants by displacements in r²SCAN+U, and Raman tensors by perturbation theory in PBEsol, with Placzek's formula for a powder's areas at 532 nm and 300 K, off resonance", "program": "The DFT code, with our own scripts for the modes, their symmetries and their areas", "known_error": "In our tests on 11 magnets with a gap, ten of them with a U, half of 62 measured Raman lines were met within 1.2%, and nine in ten within 3.8%."}, "notes": ["Strongest means of largest area. Widths aren't calculated, and a narrow line may stand taller.", "At third order the DFT code takes a magnet only in a GGA without a U, whose gap is usually far too narrow, and the response may then be several times too large. So the lines' areas, the permittivity and any longitudinal frequency are unsettled, and nothing that rests on them counts as a value.", "Only a few kinds of bond are examined in naming a mode's motion, so it may also stretch others.", "Scattering by magnons is left out.", "The remaining notes are on the crystal's structure and ground state.", "In our tests on five chlorides and bromides, the gap in r²SCAN with a U was up to 1.5 eV too narrow. We have tested no fluoride, whose gap may be several eV too narrow.", "r²SCAN+U can choose the wrong magnetic order, or give one to a crystal that really has none."], "caution": "Some of these results are doubtful; see the notes after them.", "values": {"lines_allowed_by_symmetry": 11, "strongest_line_cm-1": null, "strongest_line_percent_of_area": null, "strongest_line_efficiency_1e-9_per_cm_per_sr": null, "total_efficiency_1e-9_per_cm_per_sr": null, "lines": [{"frequency_cm-1": 47, "symmetry": "Eg", "area_percent_of_strongest": null, "kinetic_energy_and_motion": "F 48%, Ga 28%, Ni 24%"}, {"frequency_cm-1": 141, "symmetry": "Eg", "area_percent_of_strongest": null, "kinetic_energy_and_motion": "F 98%"}, {"frequency_cm-1": 214, "symmetry": "A1g", "area_percent_of_strongest": null, "kinetic_energy_and_motion": "F 100%"}, {"frequency_cm-1": 223, "symmetry": "Eg", "area_percent_of_strongest": null, "kinetic_energy_and_motion": "F 86%"}, {"frequency_cm-1": 274, "symmetry": "Eg", "area_percent_of_strongest": null, "kinetic_energy_and_motion": "Ga 41%, Ni 39%, F 19%"}, {"frequency_cm-1": 313, "symmetry": "Eg", "area_percent_of_strongest": null, "kinetic_energy_and_motion": "F 94%; stretches Ni–F"}, {"frequency_cm-1": 357, "symmetry": "Eg", "area_percent_of_strongest": null, "kinetic_energy_and_motion": "F 99%; stretches Ga–F"}, {"frequency_cm-1": 385, "symmetry": "Eg", "area_percent_of_strongest": null, "kinetic_energy_and_motion": "F 74%, Ni 19%; stretches Ni–F"}, {"frequency_cm-1": 441, "symmetry": "A1g", "area_percent_of_strongest": null, "kinetic_energy_and_motion": "F 100%; stretches Ni–F"}, {"frequency_cm-1": 485, "symmetry": "Eg", "area_percent_of_strongest": null, "kinetic_energy_and_motion": "F 81%, Ga 17%; stretches Ga–F"}, {"frequency_cm-1": 521, "symmetry": "A1g", "area_percent_of_strongest": null, "kinetic_energy_and_motion": "F 100%; stretches Ga–F"}], "optical_modes_by_where_symmetry_allows_them": {"Raman": "3A1g + 8Eg", "infrared": "5A2u + 9Eu", "neither Raman nor infrared": "4A1u + 5A2g"}, "mean_electronic_permittivity_in_PBEsol": null}, "structure": {"cell": {"a": 5.203, "c": 10.364}, "sites": [["Ag", "2b", 0, 0, 0], ["Ni", "2c", "1/3", "2/3", 0.25], ["Ga", "2d", "2/3", "1/3", 0.25], ["F", "12i", 0.0159, 0.3779, 0.6484]], "relaxed_in": "r²SCAN+U (U = 2.4 eV on Ni)", "starting_structure": "a calculated one from the Alexandria database"}, "ground_state": {"method": "r²SCAN+U", "program": "dft", "energy_above_hull_meV_per_atom": 24, "magnetic_order": "ferromagnetic", "kind_of_order_is_decided_in_this_method": false}, "notes_on_the_results": {"notes": ["Its lines under 50 cm⁻¹ aren't counted among the strongest, in the shares or in the efficiencies. They lie close to the laser's own line, and their areas go nearly as the inverse square of an unsure frequency. As calculated, and in percent of the strongest line above 50 cm⁻¹, the area is 20 at 47 cm⁻¹.", "By the unsettled areas, the line of largest area above 50 cm⁻¹, at 441 cm⁻¹ and of symmetry A1g, has an efficiency of 336 × 10⁻⁹ per cm and steradian, and 40% of the area of all the lines above 50 cm⁻¹. Together, they have 844 × 10⁻⁹ per cm and steradian.", "The line at 521 cm⁻¹ is 70% as strong as the strongest, so the calculation's error could make them change places.", "In the vibration at 441 cm⁻¹, with the largest move of an atom taken as 0.1 Å, the first-order changes of length include +0.10 Å for Ni–F (2.01 Å long).", "With a least direct gap of only 1.58 eV in PBEsol, the Raman strengths are rough, and in our test a gap of 1.2 eV gave ZnO the wrong strongest line. They grow fast as a gap narrows, so any error in the gap shows in them, and a laser of 2.33 eV that is near the real gap, or above it, gives other strengths, by resonance.", "A separate calculation of its harmonic spectrum, by frozen waves, found no imaginary mode at its own wavevectors.", "The remaining notes are on the crystal's structure and ground state.", "The magnetic order is undecided, since the lowest states are too close to rank with confidence."]}, "run_times": {"this_property": ["r²SCAN+U finite-difference Γ-point phonons with their ground state (18 atoms, 75 k-points, spin-polarised): 2.5 min on 16 vCPUs (AMD EPYC).", "PBEsol single point, 3 runs (18 atoms, spin-polarised): from 7 s (48 k-points) to 28 s (196 k-points) on 4 vCPUs (Intel Xeon), summing to 45 s.", "PBEsol DFPT Raman tensors and χ⁽²⁾ with their ground state (18 atoms, 75 k-points, 144-point k-mesh for the field's response in a reduced basis, spin-polarised): 39 min on 16 vCPUs (Intel Xeon).", "PBEsol single point with band energies, 3 runs (18 atoms, 196 k-points, spin-polarised): from 11 s (bands at 36 k-points) to 20 s (bands at 21 k-points) on 16 vCPUs (Intel Xeon), summing to 42 s.", "Together these used 11 vCPU-hours."]}}